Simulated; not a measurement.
{"series": "Exchange of Cl in Si(nPr)Cl3 with a co-reactant, in the gas", "what_changes": "the co-reactant", "about": "These values are gathered from the members' own records, and the series may have further members that aren't given here. A pair of members is compared in the methods that have both. The methods disagree on it if two put it in opposite orders, each by more than any stated margin, and it's otherwise too close to tell if one is within that margin. Signs are counted likewise. A percentage is null where the mean size is within the margin. Agreement between methods doesn't show that they're right.", "quantities": [{"quantity": "the reaction's enthalpy at 298 K, in kJ/mol", "methods_and_checks": ["Single points, in Gaussian bases, on PBE0-D3(BJ) structures, with shared vibrational and spin–orbit terms. CCSD(T) is in a triple-zeta basis, with MP2's correction to quadruple zeta. A member may never have been made. The check that follows covers only the members that are marked as within it. On 30 measured exchange enthalpies (nearly all the mean, per ligand, of replacing all of a centre's halides, methyls or hydrides with HF or water), ωB97M-V is off by a mean of 5 kJ/mol (11%), and passes the marks that were set beforehand."], "members": [{"member": "HF, which leaves F on the centre and gives H–Cl", "note": "It's within the check.", "ωB97M-V": -48.7, "PBE0-D3(BJ)": -40.4, "r²SCAN-D4": -51.0, "ωB97M(2)": -48.5, "CCSD(T)": -50.3}, {"member": "NH3, which leaves NH2 on the centre and gives H–Cl", "note": "It's within the check.", "ωB97M-V": 26.9, "PBE0-D3(BJ)": 29.9, "r²SCAN-D4": 29.4, "ωB97M(2)": 26.8, "CCSD(T)": 25.7}, {"member": "H2O, which leaves OH on the centre and gives H–Cl", "note": "It's within the check.", "ωB97M-V": -15.7, "PBE0-D3(BJ)": -10.0, "r²SCAN-D4": -16.3, "ωB97M(2)": -15.9, "CCSD(T)": -17.2}], "agreement": {"margin": 4.0, "all methods": {"on_each_member's_sign": {"agree": 3, "disagree": 0}, "on_each_pair's_order": {"agree": 3, "disagree": 0}}, "PBE0-D3(BJ) against ωB97M-V": {"on_each_member's_sign": {"agree": 3, "disagree": 0}, "on_each_pair's_order": {"agree": 3, "disagree": 0}, "mean_difference": 5.67, "mean_absolute_difference_as_percent_of_the_mean_size": 18.6, "mean_absolute_difference_in_changes_between_members_as_percent_of_their_mean_size": 7.0}, "r²SCAN-D4 against ωB97M-V": {"on_each_member's_sign": {"agree": 3, "disagree": 0}, "on_each_pair's_order": {"agree": 3, "disagree": 0}, "mean_difference": -0.133, "mean_absolute_difference_as_percent_of_the_mean_size": 5.9, "mean_absolute_difference_in_changes_between_members_as_percent_of_their_mean_size": 6.3}, "ωB97M(2) against ωB97M-V": {"on_each_member's_sign": {"agree": 3, "disagree": 0}, "on_each_pair's_order": {"agree": 3, "disagree": 0}, "mean_difference": -0.0333, "mean_absolute_difference_as_percent_of_the_mean_size": 0.5, "mean_absolute_difference_in_changes_between_members_as_percent_of_their_mean_size": 0.5}, "CCSD(T) against ωB97M-V": {"on_each_member's_sign": {"agree": 3, "disagree": 0}, "on_each_pair's_order": {"agree": 3, "disagree": 0}, "mean_difference": -1.43, "mean_absolute_difference_as_percent_of_the_mean_size": 4.7, "mean_absolute_difference_in_changes_between_members_as_percent_of_their_mean_size": 0.5}}}, {"quantity": "the saddle point's enthalpy over the separate reactants at 298 K, in kJ/mol", "methods_and_checks": ["Single points, in Gaussian bases, on PBE0-D3(BJ) structures, with shared vibrational and spin–orbit terms. CCSD(T) is in a triple-zeta basis, with MP2's correction to quadruple zeta. A member may never have been made. The check that follows covers only the members that are marked as within it. A check on 9 measured activation energies (of β-hydride elimination from alkyls of B, Al and Ga, and of the decay of SiH4, Si2H6 and GeH4) missed its marks, as only 5 gave a saddle in PBE0. With ωB97M-V added for such saddles, 9 of the same cases give one, and ωB97M-V is off by a mean of 10 kJ/mol (6.3%), and most on Si2H6, whose saddle lies under its products. Its changes between like molecules are 83% off, and too few are clear for a verdict. Any complex of the two reactants isn't calculated here. Where a Lewis acid meets a base such as NH3 or H2O, the barrier from their complex can be higher by 100 kJ/mol or more."], "members": [{"member": "HF, which leaves F on the centre and gives H–Cl", "ωB97M-V": 112.1, "PBE0-D3(BJ)": 110.9, "r²SCAN-D4": 100.7, "ωB97M(2)": 120.8, "CCSD(T)": 125.1}, {"member": "NH3, which leaves NH2 on the centre and gives H–Cl", "ωB97M-V": 51.8, "PBE0-D3(BJ)": 45.8, "r²SCAN-D4": 47.5, "ωB97M(2)": 55.5, "CCSD(T)": 58.3}, {"member": "H2O, which leaves OH on the centre and gives H–Cl", "ωB97M-V": 72.6, "PBE0-D3(BJ)": 70.2, "r²SCAN-D4": 66.4, "ωB97M(2)": 79.2, "CCSD(T)": 82.2}], "agreement": {"margin": 4.0, "all methods": {"on_each_member's_sign": {"agree": 3, "disagree": 0}, "on_each_pair's_order": {"agree": 3, "disagree": 0}}, "PBE0-D3(BJ) against ωB97M-V": {"on_each_member's_sign": {"agree": 3, "disagree": 0}, "on_each_pair's_order": {"agree": 3, "disagree": 0}, "mean_difference": -3.2, "mean_absolute_difference_as_percent_of_the_mean_size": 4.1, "mean_absolute_difference_in_changes_between_members_as_percent_of_their_mean_size": 8.0}, "r²SCAN-D4 against ωB97M-V": {"on_each_member's_sign": {"agree": 3, "disagree": 0}, "on_each_pair's_order": {"agree": 3, "disagree": 0}, "mean_difference": -7.3, "mean_absolute_difference_as_percent_of_the_mean_size": 9.3, "mean_absolute_difference_in_changes_between_members_as_percent_of_their_mean_size": 11.8}, "ωB97M(2) against ωB97M-V": {"on_each_member's_sign": {"agree": 3, "disagree": 0}, "on_each_pair's_order": {"agree": 3, "disagree": 0}, "mean_difference": 6.33, "mean_absolute_difference_as_percent_of_the_mean_size": 8.0, "mean_absolute_difference_in_changes_between_members_as_percent_of_their_mean_size": 8.3}, "CCSD(T) against ωB97M-V": {"on_each_member's_sign": {"agree": 3, "disagree": 0}, "on_each_pair's_order": {"agree": 3, "disagree": 0}, "mean_difference": 9.7, "mean_absolute_difference_as_percent_of_the_mean_size": 12.3, "mean_absolute_difference_in_changes_between_members_as_percent_of_their_mean_size": 10.8}}}]}